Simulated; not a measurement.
{"formula": "SiSe", "space_group": "C2", "property": "relaxed structure and formation energy", "method": {"name": "r²SCAN+rVV10", "program": "dft", "known_error": "On layered crystals in our tests, it missed measured formation enthalpies by 0.08 eV per atom and volumes by 1.9% on average. Its competing phases and elements may have used one too. Put on one zero, their energies agreed within 0.13 meV per atom in nine of ten, but about one magnetic run in fifty ended in another state."}, "notes": ["The hull is built from a list of measured and predicted phases of these elements, in the same method. Most of those were relaxed by a learned potential and then loosely by DFT, which in a few left the potential's cell as it was.", "The crystal's structure is within 0.1 Å of space group C2/m.", "The formation energy is relative to diamond Si and trigonal Se.", "Our list of phases has no other structure of this formula, so none was compared."], "caution": "Some of these results are doubtful; see the notes after them.", "structure": {"cell": {"a": 8.399, "b": 3.98, "c": 6.714, "beta": 110.86}, "sites": [["Si", "4c", 0.1737, 0, 0.4998], ["Se", "4c", 0.0811, 0.9877, 0.7845]], "relaxed_in": "r²SCAN+rVV10", "before_relaxation": {"source": "a calculated one from the Alexandria database", "space_group": "P1", "cell": {"a": 4.041, "b": 4.673, "c": 7.322, "alpha": 106.74, "beta": 91.14, "gamma": 115.6}, "sites": [["Si", "1a", 0, 0, 0], ["Si", "1a", 0.348, 0.6959, 0.9998], ["Se", "1a", 0.1138, 0.1989, 0.7392], ["Se", "1a", 0.2818, 0.497, 0.2606]]}}, "values": {"formation_energy_eV_per_atom": -0.279, "energy_above_hull_meV_per_atom": 99, "cohesive_energy_eV_per_atom": 4.04, "band_gap_eV": 0.0, "states_at_fermi_level_per_eV_per_atom": 0.03, "unenhanced_sommerfeld_coefficient_mJ_per_K2_per_mol_of_atoms": 0.07, "density_g_per_cm3": 3.39, "volume_Å3_per_atom": 26.21, "magnetic_order": "none", "dimensions_of_bonding": 2, "is_polar": false, "nearest_neighbours_Å": {"Si–Se": 2.31}, "neighbours": {"Si": "2 Se at 2.31 Å and 2 Si at 2.37 Å", "Se": "2 Si at 2.31 Å (79° apart)"}, "lowest_mixture_of_other_formulas": [{"formula": "SiSe2", "space_group": "P2_1/c", "share_of_atoms": 0.75, "formation_energy_eV_per_atom": -0.504, "structure_is_by_analogy": true}, {"formula": "Si", "share_of_atoms": 0.25}], "energy_above_that_mixture_meV_per_atom": 99}, "notes_on_the_results": {"notes": ["DFT reaches this structure both by itself and after a learned potential has taken the relaxation's first steps. No distortion of lower symmetry was looked for, except any that an order of spins or orbitals brings, so the crystal may be unstable against one.", "The states at the Fermi level are averaged over about 0.1 eV. Its bands overlap so little that this average may be what gives it most of them, so they and the Sommerfeld coefficient are only rough.", "The crystal's relaxation began in space group P1 with 4 atoms in the primitive cell, and ended within 0.03 Å of the higher symmetry of space group C2.", "The strongest bonds, judged by their lengths, form layers, and the shortest contact between those is Se–Se at 3.61 Å.", "The SiSe₂ in the mixture lies 15 meV per atom below a measured form, which is in space group Ibam (COD 2107125).", "No moments survive from a start with parallel spins.", "It has no gap, as the valence and conduction bands overlap, by at least 0.13 eV.", "Its bands, in r²SCAN+rVV10, touch or overlap only slightly, and that functional can close a real gap."]}, "run_times": {"relaxation_and_ground_state": ["The learned potential PET-MAD, first guess at the structure, which DFT may not use (4 atoms): 15 s on 4 vCPUs (AMD EPYC).", "r²SCAN+rVV10 single point, 3 runs (4 atoms): from 14 s (90 k-points, spin-polarised) to 16 s (336 k-points, light settings) on 4 vCPUs (AMD EPYC), summing to 44 s.", "r²SCAN+rVV10 single point (4 atoms, 336 k-points, spin-polarised, light settings): 9 s on 16 vCPUs (AMD EPYC).", "r²SCAN+rVV10 relaxation, 3 runs (4 atoms): from 15 s (196 k-points, 10 steps) to 3.2 min (2,100 k-points, 6 steps) on 16 vCPUs (AMD EPYC), summing to 3.8 min.", "r²SCAN+rVV10 relaxation, 2 runs (4 atoms, 90 k-points): 11 s (6 steps) and 15 s (7 steps) on 4 vCPUs (AMD EPYC).", "r²SCAN+rVV10 single point with band energies (4 atoms, 450 k-points, bands at 1,042 k-points): 16 s on 16 vCPUs (AMD EPYC).", "r²SCAN+rVV10 single point with band energies (4 atoms, 450 k-points, bands at 14 k-points): 19 s on 4 vCPUs (AMD EPYC).", "Together these used 74 vCPU-minutes."]}}